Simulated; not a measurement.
{"formula": "MgZnSe2", "space_group": "Cm", "property": "point defect", "of": {"defect": "Mg on Zn's site", "site": ["Zn", "2a", 0.4944, 0, 0.492]}, "method": {"name": "r²SCAN+rVV10 supercell at one k-point, searched from several starting structures in PBEsol, corrected for its size, and set against HSE06's band edges", "program": "VASP 6.6.1, with our DFT code for the band edges and the permittivity, and pydefect 0.10.1 for the correction", "known_error": "This sort of defect wasn't checked systematically, but donors' levels deeper than 0.1 eV were 0.4 eV from measured ones on average, and anion vacancies' 0.6 eV; formation energies were 0.5 eV off for Schottky and Frenkel pairs, nearly all in halides, and a like calculation of neutral oxygen vacancies was 0.8 eV off."}, "notes": ["Charges from +2 to −2 were calculated, in a supercell of 48 atoms whose images lie 10.8 Å apart. There, at one mean-value k-point, away from Γ, VASP relaxed 15 defect structures with PBEsol, and then, with r²SCAN+rVV10, the best at each charge that the defect held. A relaxation stops, often at its first step in the second functional, once it is predicted to gain under 4 meV more in the first or 8 meV in the second, and that gain is counted. One that runs out of steps may have up to 50 meV left. The size correction (after Kumagai and Oba) uses a static permittivity of 7.8 to 8.1 by axis. Of two sites it is on the one that is lowest at a charge of 0, by 0.00 eV in PBEsol. Its other charges were started only there, and on another site its levels may differ.", "An electron that might trap itself beside it wasn't sought. Only the nearest neighbours are listed, so longer bonds may be left out. HSE06 often makes so wide a gap too narrow, by a few tenths of an eV or, in the widest, by over 2 eV, so levels may lie further from one edge or both than is given, and one just inside the true gap may be missed. The edges' error also passes into the formation energies of charged states, and of those with a shallow or localised carrier.", "The remaining notes are on the crystal's structure and ground state.", "The gap in r²SCAN+rVV10 is typically 20 to 30% too narrow, by our tests."], "caution": "Some of these results are doubtful; see the notes after them.", "values": {"host_band_gap_eV": 3.0, "stable_charges": [0], "transition_levels": [], "formation_energy_with_fermi_level_at_valence_band_top_eV": {"0": 0.04}, "formation_energy_with_fermi_level_in_mid_gap_eV": 0.04, "growth_for_these_energies": {"favours_the_defect": "most", "chemical_potentials_from_elements_at_0_K_eV": {"Mg": -1.29, "Zn": 0.0}, "in_equilibrium_with": ["the phases into which the crystal would decompose, in its place", "solid MgSe from the Materials Project"]}}, "structure": {"cell": {"a": 13.558, "b": 4.078, "c": 7.106, "beta": 99.82}, "sites": [["Mg", "2a", 0, 0, 0], ["Mg", "2a", 0.2461, 0, 0.7402], ["Zn", "2a", 0.4944, 0, 0.492], ["Zn", "2a", 0.7483, 0, 0.2495], ["Se", "2a", 0.1913, 0, 0.0683], ["Se", "2a", 0.4371, 0, 0.8005], ["Se", "2a", 0.6781, 0, 0.5452], ["Se", "2a", 0.932, 0, 0.3161]], "relaxed_in": "r²SCAN+rVV10", "starting_structure": "a calculated one from the Alexandria database"}, "ground_state": {"method": "r²SCAN+rVV10", "program": "our DFT code", "energy_above_hull_meV_per_atom": 26, "magnetic_order": "none"}, "notes_on_the_results": {"notes": ["Aligned by the mean electrostatic potential, HSE06's valence-band top lies 0.34 eV below r²SCAN+rVV10's, and its conduction-band bottom 0.16 eV above r²SCAN+rVV10's, whose gap is 2.49 eV with the supercell's settings. Unless it is said below, a deep level stays put while those edges move, so its depth changes by that edge's shift.", "The defect is neutral at every Fermi level, with no level in the gap.", "At a charge of 0, it has 4 Se at 2.55 Å, where Zn had 4 Se at 2.46 Å.", "These energies put the crystal 26 meV per atom above its competing phases of other formulas, which is within the functional's error, so it is taken as level with them, which narrows the chemical potentials' range or fixes them.", "With the Fermi level at the valence-band top, the formation energy is 1.19 eV at a charge of +2. By these runs that charge is never stable, and in a larger cell the defect may not keep it.", "Another form of this crystal is 2 meV per atom lower, so this one may be unstable to a distortion that this supercell can't hold."]}, "run_times": {"this_property": ["Our DFT code, r²SCAN single point, 2 runs (8 atoms): 10 s (60 k-points) and 20 s (225 k-points) on 4 vCPUs (AMD EPYC).", "Our DFT code, r²SCAN single point with band energies, 3 runs (8 atoms): from 9 s (60 k-points, bands at 5 k-points) to 26 s (96 k-points, bands at 4 k-points) on 4 vCPUs, summing to 60 s.", "Our DFT code, HSE06 single point (8 atoms, 64 k-points): 33 s on 16 vCPUs (AMD EPYC).", "Our DFT code, r²SCAN DFPT Γ-point phonons, permittivity and Born charges with their ground state (8 atoms, 80 k-points, further k-points of its own for the field's response): 43 s on 16 vCPUs (AMD EPYC).", "pydefect, finite-size charge corrections, 15 runs: 2 s each on 4 vCPUs (Intel Xeon), summing to 30 s.", "Its runs, timed or not, include those on the perfect crystal, and any on an element, but not those behind its hull of competing phases."]}}